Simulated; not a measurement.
{"formula": "ZnScCrO4", "space_group": "Imma", "property": "relaxed structure and formation energy", "method": {"name": "r²SCAN+U (U = 1 eV on Cr)", "program": "dft", "known_error": "On oxides and halides with a U in our tests, it missed measured formation enthalpies by 0.03 eV per atom and volumes by 1% on average. Its competing phases and elements may have used any of our builds. Put on one zero, their energies agreed within 0.13 meV per atom in nine of ten, but about one magnetic run in fifty ended in another state."}, "notes": ["A learned potential took the relaxation's first steps, and DFT finished it. No distortion of lower symmetry was looked for, except any that an order of spins or orbitals brings, so the crystal may be unstable against one.", "The hull is built from a list of measured and predicted phases of these elements, in the same method. Most of those were relaxed by a learned potential and then loosely by DFT, which in a few left the potential's cell as it was.", "The energies of the metals with a U, and of O₂, F₂ and Cl₂, each have a shift that is fitted to measured formation enthalpies.", "A label such as O1 counts that element's sites, in the structure's order.", "Our list of phases has no other structure of this formula, so none was compared.", "Its gap is called direct or indirect in the zone of the magnetic cell, which is twice as large as the crystal's primitive cell and folds its bands.", "In our tests on oxides, the gap in r²SCAN with a U missed measured ones by 0.5 eV on average, and was about as often too wide as too narrow.", "r²SCAN+U can choose the wrong magnetic order, or give one to a crystal that really has none."], "values": {"formation_energy_eV_per_atom": -2.749, "energy_above_hull_meV_per_atom": 35, "band_gap_eV": 3.16, "gap_is_direct": false, "least_direct_gap_eV": 3.27, "density_g_per_cm3": 4.86, "volume_Å3_per_atom": 11.06, "magnetic_order": "antiferromagnetic", "kind_of_order_is_decided_in_this_method": true, "net_moment_μB_per_formula_unit": 0.0, "dimensions_of_bonding": 3, "is_polar": false, "nearest_neighbours_Å": {"Zn–O": 1.96, "Cr–O": 2.0, "Sc–O": 2.08}, "neighbours": {"Zn": "4 O (2 at 1.96 and 2 at 2.02 Å) [ZnO₄ tetrahedron, angles 107 to 113°]", "Sc": "6 O (4 at 2.08 and 2 at 2.10 Å) [ScO₆ octahedron, angles 83 to 97°]", "Cr": "6 O (2 at 2.00 and 4 at 2.02 Å) [CrO₆ octahedron, angles 85 to 95°]", "O1": "1 Zn at 2.02 Å, 2 Cr at 2.02 Å and 1 Sc at 2.10 Å", "O2": "1 Zn at 1.96 Å, 1 Cr at 2.00 Å and 2 Sc at 2.08 Å"}, "shortest_distances_of_other_pairs_Å": {"Cr–Cr": 2.97, "Sc–Cr": 3.01, "Sc–Sc": 3.06, "Zn–Cr": 3.5, "Zn–Sc": 3.5, "Zn–Zn": 3.67}, "lowest_mixture_of_other_formulas": [{"formula": "ZnCr2O4", "space_group": "Fd-3m", "share_of_atoms": 0.5, "formation_energy_eV_per_atom": -2.261, "structure_is_from": "the Materials Project"}, {"formula": "Sc2O3", "space_group": "Ia-3", "share_of_atoms": 0.357, "formation_energy_eV_per_atom": -3.946, "structure_is_from": "the Materials Project"}, {"formula": "ZnO", "space_group": "P6_3mc", "share_of_atoms": 0.143, "formation_energy_eV_per_atom": -1.71, "structure_is_from": "the Materials Project"}], "energy_above_that_mixture_meV_per_atom": 35}, "structure": {"cell": {"a": 5.943, "b": 6.125, "c": 8.505}, "sites": [["Zn", "4e", 0, 0.25, 0.6229], ["Sc", "4a", 0, 0, 0], ["Cr", "4c", 0.25, 0.25, 0.25], ["O", "8h", 0, 0.0257, 0.2467], ["O", "8i", 0.2356, 0.25, 0.0149]], "relaxed_in": "r²SCAN+U (U = 1 eV on Cr)", "before_relaxation": {"source": "a calculated one from the Alexandria database", "space_group": "Imma", "cell": {"a": 6.072, "b": 6.181, "c": 8.619}, "sites": [["Zn", "4e", 0, 0.25, 0.6215], ["Sc", "4a", 0, 0, 0], ["Cr", "4c", 0.25, 0.25, 0.25], ["O", "8h", 0, 0.026, 0.2456], ["O", "8i", 0.2335, 0.25, 0.0139]]}}, "notes_on_the_results": {"notes": ["Through its 4 O, Zn shares corners with 6 Sc and 6 Cr. Through its 6 O, Sc shares edges with 2 Sc and 4 Cr, and corners with 6 Zn. Through its 6 O, Cr shares edges with 4 Sc and 2 Cr, and corners with 6 Zn.", "The formation energy is relative to hcp Zn, hcp Sc (ferromagnetic in r²SCAN, unlike the real metal; the moments lower that metal by about 40 meV per Sc atom), Cr's fitted energy and O₂'s fitted energy.", "Occupations of the d shells' natural orbitals, out of 1 for each spin, with U = 1 eV on Cr: Cr, majority 0.98 × 3, 0.31, 0.30 and minority 0.24, 0.23, 0.10, 0.09, 0.08."]}, "run_times": {"relaxation_and_ground_state": ["The learned potential PET-OMat, first guess at the structure, which DFT may not use (14 atoms): 10 s on 4 vCPUs (AMD EPYC).", "r²SCAN+U single point, 7 runs: from 8 s (14 atoms, 72 k-points, spin-polarised, light settings) to 21 s (28 atoms, 36 k-points, spin-polarised, light settings) on 4 vCPUs (AMD EPYC), summing to 1.8 min.", "r²SCAN+U single point, 7 runs (spin-polarised): from 11 s (28 atoms, 32 k-points, light settings) to 25 s (28 atoms, 144 k-points) on 16 vCPUs (AMD EPYC), summing to 1.7 min.", "r²SCAN+U relaxation, 2 runs (spin-polarised): 10 s (14 atoms, 4×4×4 k-mesh, 6 steps) and 17 s (28 atoms, 36 k-points, 5 steps) on 16 vCPUs (AMD EPYC).", "r²SCAN+U single point with band energies, 3 runs (28 atoms, 144 k-points, spin-polarised): from 22 s (bands at 14 k-points) to 32 s (bands at 72 k-points) on 16 vCPUs (AMD EPYC), summing to 79 s.", "Together these used 63 vCPU-minutes."]}}